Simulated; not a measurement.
{"formula": "Sr3Rh2Au2Ge4", "space_group": "Immm", "property": "relaxed structure and formation energy", "method": {"name": "r²SCAN", "program": "dft", "known_error": "On alloys and other crystals with few anions or none in our tests, it missed measured formation enthalpies by 0.05 eV per atom and volumes by 1.5% on average. Its competing phases and elements may have used any of our builds. Put on one zero, their energies agreed within 0.13 meV per atom in nine of ten, but about one magnetic run in fifty ended in another state."}, "notes": ["A learned potential took the relaxation's first steps, and DFT finished it. No distortion of lower symmetry was looked for, except any that an order of spins or orbitals brings, so the crystal may be unstable against one.", "The values with spin–orbit coupling rest on a further run, with no atom moved. All the others leave it out.", "The hull is built from a list of measured and predicted phases of these elements, in the same method. Most of those were relaxed by a learned potential and then loosely by DFT, which in a few left the potential's cell as it was.", "In our tests the cohesive energies of 22 transition metals missed by 0.4 eV per atom on average, and a compound carries its elements' errors in proportion.", "The states at the Fermi level are averaged over about 0.1 eV.", "A label such as Sr1 counts that element's sites, in the structure's order.", "The formation energy is relative to fcc Sr (ferromagnetic in r²SCAN, unlike the real metal; the moments lower that metal by about 8 meV per Sr atom), fcc Rh, fcc Au and diamond Ge.", "Our list of phases has no other structure of this formula, so none was compared."], "structure": {"cell": {"a": 4.315, "b": 4.362, "c": 25.59}, "sites": [["Sr", "2a", 0, 0, 0], ["Sr", "4j", 0.5, 0, 0.3516], ["Rh", "4i", 0, 0, 0.2496], ["Au", "4j", 0.5, 0, 0.1003], ["Ge", "4i", 0, 0, 0.4519], ["Ge", "4j", 0.5, 0, 0.2025]], "relaxed_in": "r²SCAN", "before_relaxation": {"source": "a calculated one from the Open Quantum Materials Database", "space_group": "Immm", "cell": {"a": 4.34, "b": 4.395, "c": 25.86}, "sites": [["Sr", "2a", 0, 0, 0], ["Sr", "4j", 0.5, 0, 0.3509], ["Rh", "4i", 0, 0, 0.2497], ["Au", "4j", 0.5, 0, 0.1002], ["Ge", "4i", 0, 0, 0.452], ["Ge", "4j", 0.5, 0, 0.2022]]}}, "values": {"formation_energy_eV_per_atom": -0.791, "energy_above_hull_meV_per_atom": 5, "cohesive_energy_eV_per_atom": 4.3, "band_gap_eV": 0.0, "states_at_fermi_level_per_eV_per_atom": 0.36, "unenhanced_sommerfeld_coefficient_mJ_per_K2_per_mol_of_atoms": 0.85, "density_g_per_cm3": 7.95, "volume_Å3_per_atom": 21.89, "magnetic_order": "none", "formation_energy_with_spin_orbit_eV_per_atom": -0.799, "band_gap_with_spin_orbit_eV": 0.0, "states_at_fermi_level_with_spin_orbit_per_eV_per_atom": 0.36, "dimensions_of_bonding": 3, "is_polar": false, "nearest_neighbours_Å": {"Ge–Ge": 2.46, "Rh–Ge": 2.47, "Au–Ge": 2.56, "Sr–Au": 3.31, "Sr–Ge": 3.31}, "neighbours": {"Sr1": "8 Ge at 3.31 Å and 4 Au at 3.35 Å", "Sr2": "4 Au at 3.31 Å, 6 Ge (2 at 3.35 and 4 at 3.37 Å) and 4 Rh at 3.39 Å [1 more Ge at 3.82 Å]", "Rh": "4 Ge (2 at 2.47 and 2 at 2.50 Å), 4 Rh at 3.07 Å and 4 Sr at 3.39 Å", "Au": "3 Ge (2 at 2.56 and 1 at 2.62 Å) and 6 Sr (4 at 3.31 and 2 at 3.35 Å)", "Ge1": "1 Ge at 2.46 Å, 2 Au at 2.56 Å and 6 Sr (4 at 3.31 and 2 at 3.35 Å)", "Ge2": "4 Rh (2 at 2.47 and 2 at 2.50 Å), 1 Au at 2.62 Å and 4 Sr at 3.37 Å [1 more Sr at 3.82 Å]"}, "lowest_mixture_of_other_formulas": [{"formula": "SrAuGe", "space_group": "Imm2", "share_of_atoms": 0.545, "formation_energy_eV_per_atom": -0.752, "structure_is_from": "our own calculations"}, {"formula": "SrRh2Ge2", "space_group": "I4/mmm", "share_of_atoms": 0.455, "formation_energy_eV_per_atom": -0.85, "structure_is_from": "the Materials Project"}], "energy_above_that_mixture_meV_per_atom": 5}, "notes_on_the_results": {"notes": ["No lower state came from starting with parallel or opposed spins."]}, "run_times": {"relaxation_and_ground_state": ["The learned potential PET-MAD, first guess at the structure, which DFT may not use (11 atoms): 13 s on 4 vCPUs (AMD EPYC).", "r²SCAN single point, 8 runs (11 atoms): from 14 s (128 k-points, light settings) to 38 s (400 k-points) on 4 vCPUs (AMD EPYC), summing to 3.2 min.", "r²SCAN single point, 4 runs (22 atoms, spin-polarised, light settings): from 23 s (64 k-points) to 30 s (100 k-points) on 16 vCPUs (AMD EPYC), summing to 1.7 min.", "r²SCAN relaxation (11 atoms, 144 k-points, 5 steps): 13 s on 16 vCPUs (AMD EPYC).", "r²SCAN single point with band energies (11 atoms, 200 k-points, bands at 171 k-points): 22 s on 16 vCPUs (AMD EPYC).", "r²SCAN single point with density of states (11 atoms, 147 k-points, 1,176-point k-mesh for the density of states): 19 s on 16 vCPUs (AMD EPYC).", "r²SCAN+SOC single point with density of states (11 atoms, 147 k-points, 1,176-point k-mesh for the density of states): 62 s on 16 vCPUs (AMD EPYC).", "Together these used 72 vCPU-minutes."]}}